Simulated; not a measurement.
{"about": "The threshold displacement energy is the least kinetic energy that one atom of a crystal has to be given for a defect to be left behind. It decides which ions and electrons damage the crystal in plasma etching, ion implantation and electron microscopy, and it depends strongly on the direction of the kick.", "case": "O, bonded to 4 Hf, in HfO2 (monoclinic baddeleyite structure), kicked in one direction (about 3° off [−1 0 0], 43° from pointing at a bonded neighbour)", "series": ["Displacing O, bonded to 4 Hf, in HfO2 (monoclinic baddeleyite structure), as the kick's direction (indexed in axes of about 5.1, 5.2 and 5.3 Å, with β = 99°) changes", "Displacing an atom X, bonded to 4 A, in crystals AX2 of the monoclinic baddeleyite structure, with the kick's direction fixed (about 3° off [−1 0 0], 43° from pointing at a bonded neighbour), as the crystal changes"], "method": "Born–Oppenheimer molecular dynamics in r²SCAN, in VASP (plane waves to 400 eV, the PAW files Hf_pv, O_GW_new, the Γ point alone, no spin, and Gaussian smearing of 0.1 eV), in a cell of 192 atoms at the lattice constants of r²SCAN. One atom of the relaxed crystal is given the kick, and our own velocity Verlet integrator moves the atoms on VASP's forces. Friction on the half of the atoms that lie farthest from the kick stands in for the rest of the crystal. A trajectory ends once every atom is back on a site of its own element, though not necessarily its first one, or once the damage has stopped changing. What is left is then relaxed, and counts as damage if an atom is still out of place and the cell lies over 0.5 eV above the perfect one. The kick is raised in strides of 20%, or more while no atom gets far, and the first stride that leaves damage is halved. Where an atom first went over 1.8 bonds and came back, at under two thirds of the threshold, the kicks 9.5% on either side are tried too.", "limits": "The nuclei are classical and start at rest, with no thermal or zero-point motion, which would blur the threshold. The electrons stay in their lowest state without spin, so excited states and doping play no part. The cell as a whole is neutral, though a vacancy and an interstitial in it can take opposite charges. Damage counts as lasting if it's still there at the end, however small the barrier to its healing, so much of it may not survive at room temperature. A stronger kick doesn't always leave more damage, and a narrow window of damage can be missed between the kicks that were tried, or below them.", "tests_of_the_method": "The cell's size, the friction and the rules for ending a trajectory were tested without DFT, on 180 thresholds in eight classical models of Si, diamond, SiC, GaN, CdTe, quartz and MgO, against longer runs in cells of about 4,000 atoms with no friction, and with the damage relaxed in both. Of the thresholds for any damage, 60% were the same and 86% within 20%, but 8% differed by over a factor of 1.5, and those for a vacancy and an interstitial did about as well. In the same models a search in steps of 9.5% found a lower window of damage in a tenth of the cases, a median 30% lower. The PAW files' errors at short range are from two free atoms' energy in r²SCAN, in VASP at 400 eV, less that with all electrons, in PySCF. Of 24 relaxed vacancy–interstitial pairs that were drawn at random (in Al2O3, AlN, GaAs, Ge, MgO, Si3N4, SiC, SiGe, SiO2), and run for 0.5 ps at about 250 K, 24 lasted. ", "lab_check": "In oxides this method missed its check against measurements. It sets r²SCAN's least threshold for a vacancy and an interstitial, over 10 to 16 directions, against one study's least threshold for each atom, as measured by irradiation with electrons: Al in Al2O3, 16.4 against 18 eV (−9%, Radiation Effects 74, 181 (1983)); O in Al2O3, 21.6 against 76 eV (−72%, Radiation Effects 74, 181 (1983)); O in MgO, 19.7 against 49 eV (−60%, J. Chem. Phys. 90, 807 (1989)). Other measurements for O in Al2O3 run from 40 to 90 eV. The median error is 60%, against a pass mark of 25%. Of the 3 pairs whose measured values differ by a factor of 1.5 or more, 3 are in the right order, against a mark of 80%, and the error in their log ratios is 81% of those ratios' size, against a mark of 50%. That is 3 of the 6 atoms that were planned, and the rest were left out for their cost and their little use in chips. Our damage may be among any element and has to last only a picosecond or less, whereas a measurement is put down to one element, and sees only defects that last far longer. The cause of the miss isn't known. These lowest pairs were each run for 0.5 ps at about 280 K and at 890 K. That of O in Al2O3 healed in one of its two runs, but the next lowest, at 23.7 eV, lasted, as did the other two.", "crystal_in_r²SCAN": {"name": "HfO2 (monoclinic baddeleyite structure)", "axes_in_which_directions_are_indexed_Å": {"a": [5.091, 0.0, -0.01], "b": [0.0, 5.159, 0.0], "c": [-0.857, 0.0, 5.198]}, "volume_per_atom_Å³": 11.37, "masses_Da": {"Hf": 178.49, "O": 16.0}, "shortest_distance_between_the_supercell's_images_Å": 13.4, "the_struck_atom's_bonds_Å": {"Hf": [2.13, 2.15, 2.23, 2.24]}, "the_struck_atom's_Bader_charge": -1.35, "mean_Bader_charges": {"Hf": 2.63, "O": -1.32}}, "direction": {"name": "about 3° off [−1 0 0], 43° from pointing at a bonded neighbour", "unit_vector": [-0.999, -0.019, 0.051], "atoms_near_its_line": [{"element": "Hf", "ahead_Å": 1.07, "aside_Å": 1.96}, {"element": "Hf", "ahead_Å": 1.59, "aside_Å": 1.45}, {"element": "O", "ahead_Å": 2.25, "aside_Å": 1.16}, {"element": "O", "ahead_Å": 2.82, "aside_Å": 1.58}, {"element": "Hf", "ahead_Å": 4.54, "aside_Å": 1.82}]}, "threshold_displacement_energy_in_r²SCAN": {"for_any_lasting_damage": {"eV": 19.7, "between_eV": [18.8, 20.6]}, "for_a_vacancy_and_an_interstitial": {"eV": 19.7, "between_eV": [18.8, 20.6]}, "about": "Each is the middle of the two kicks that it lies between. The second needs an empty site: one that is left over when as many sites as possible are each given an atom of their own, within 0.8 of their shortest bond, or 0.65 for an atom of another element that has a nearer site. The second is usually sought up to three times the first, or 153 eV. The first also counts switched bonds and swapped atoms, if they cost over 0.5 eV. Either counts damage among any of the crystal's elements, and not only the struck one."}, "kicks_tried_in_r²SCAN": [{"kick_eV": 11.9, "outcome": "no damage: the crystal healed", "farthest_move_of_the_struck_atom_Å": 1.68, "most_kinetic_energy_of_another_atom_eV": 1.4, "fs": 75, "steps": 36, "drift_in_energy_as_percent_of_the_kick": 0.7}, {"kick_eV": 14.3, "outcome": "no damage: the crystal healed", "farthest_move_of_the_struck_atom_Å": 1.99, "most_kinetic_energy_of_another_atom_eV": 1.7, "fs": 94, "steps": 47, "drift_in_energy_as_percent_of_the_kick": 1.7}, {"kick_eV": 17.2, "outcome": "no damage: the crystal healed", "farthest_move_of_the_struck_atom_Å": 2.44, "most_kinetic_energy_of_another_atom_eV": 2.1, "fs": 128, "steps": 57, "drift_in_energy_as_percent_of_the_kick": 1.3}, {"kick_eV": 18.8, "outcome": "no damage: the crystal healed", "farthest_move_of_the_struck_atom_Å": 2.92, "most_kinetic_energy_of_another_atom_eV": 2.3, "fs": 344, "steps": 118, "drift_in_energy_as_percent_of_the_kick": 1.8}, {"kick_eV": 20.6, "outcome": "damage (empty sites: 1 O; atoms between sites or sharing one: 2 O)", "farthest_move_of_the_struck_atom_Å": 3.71, "most_kinetic_energy_of_another_atom_eV": 2.5, "stored_energy_eV": 5.26, "fs": 568, "steps": 176, "drift_in_energy_as_percent_of_the_kick": 3.3}], "course_of_the_weakest_damaging_kick_in_r²SCAN": {"kick_eV": 20.6, "columns": ["fs", "the struck atom's distance from its site, Å", "its kinetic energy, eV", "the cell's potential energy, eV"], "rows": [[2.88, 0.45, 19.11, 1.49], [3.62, 0.56, 18.15, 2.44], [5.99, 0.89, 13.85, 6.59], [8.77, 1.21, 9.61, 10.01], [13.15, 1.6, 8.04, 9.43], [19.08, 2.04, 6.31, 10.9], [27.9, 2.58, 3.07, 11.53], [43.04, 3.05, 0.13, 13.75], [62.96, 3.01, 0.37, 14.48], [92.31, 3.21, 0.62, 12.37], [140.56, 3.43, 0.25, 13.31], [208.06, 3.65, 0.01, 12.01], [313.05, 3.63, 0.05, 10.66], [470.55, 3.62, 0.05, 9.11]], "highest_potential_energy": {"eV": 14.52, "as_percent_of_the_kick": 70, "fs": 59.5, "the_struck_atom's_distance_from_its_site_Å": 3.01}, "most_kinetic_energy_of_another_atom": {"element": "O", "eV": 2.48, "fs": 27.9}, "closest_approaches_Å": {"Hf–Hf": 3.03, "Hf–O": 1.6, "O–O": 1.64}, "error_of_the_PAW_files_for_two_free_atoms_that_close_as_percent_of_the_kick": {"Hf–O": 0.0}}, "what_it_leaves_in_r²SCAN": {"kick_eV": 20.6, "the_struck_atom_ends": "between sites, 3.7 Å from its start", "empty_sites": [{"element": "O", "from_the_struck_atom's_site_Å": 0.0}], "atoms_out_of_place": 2, "those_atoms": [{"atom": "the struck O (number 4)", "moved_Å": 3.65, "nearest_site": "O", "from_that_site_Å": 1.05, "from_the_nearest_empty_site_or_its_periodic_image_Å": 3.65, "neighbours_Å": [["Hf", 2.15], ["Hf", 2.18], ["Hf", 2.19], ["Hf", 2.46]]}, {"atom": "another O (number 188)", "moved_Å": 1.39, "nearest_site": "O", "from_that_site_Å": 1.39, "from_the_nearest_empty_site_or_its_periodic_image_Å": 5.46, "neighbours_Å": [["Hf", 2.02], ["Hf", 2.07], ["Hf", 2.23]]}], "atoms_that_took_a_like_atom's_site": 0, "stored_energy_eV": 5.26, "stored_as_percent_of_the_kick": 26}, "energies_by_method": {"about": "Single points in VASP, without spin, on the r²SCAN structures from the kick of 20.6 eV, each less the perfect cell's energy in the same method. They show how far the methods agree on the energies behind the threshold, and aren't thresholds themselves.", "potential_energy_of_its_highest_frame": {"r²SCAN": {"eV": 14.52}, "PBEsol": {"eV": 13.79, "percent_over_r²SCAN": -5.0}, "RPBE": {"eV": 13.8, "percent_over_r²SCAN": -5.0}, "HSE06": {"eV": 14.88, "percent_over_r²SCAN": 2.5}, "with_other_settings": {"r²SCAN on four k-points": {"eV": 14.52, "percent_over_r²SCAN": 0.0}, "r²SCAN at 900 eV, with the PAW files Hf_sv_GW, O_h_GW": {"eV": 14.75, "percent_over_r²SCAN": 1.6}}, "the_methods_agree_on_its_sign": true}, "energy_stored_in_the_relaxed_damage": {"r²SCAN": {"eV": 5.26}, "PBEsol": {"eV": 5.07, "percent_over_r²SCAN": -3.6}, "RPBE": {"eV": 5.07, "percent_over_r²SCAN": -3.5}, "HSE06": {"eV": 5.42, "percent_over_r²SCAN": 3.0}, "with_other_settings": {"r²SCAN on four k-points": {"eV": 5.26, "percent_over_r²SCAN": 0.0}, "r²SCAN at 900 eV, with the PAW files Hf_sv_GW, O_h_GW": {"eV": 5.44, "percent_over_r²SCAN": 3.4}}, "the_methods_agree_on_its_sign": true}, "spin": "In r²SCAN, a start from parallel moments on the atoms around the damage finds no lower state with spin."}, "projectiles_from_r²SCAN's_threshold_for_any_damage": {"about": "The least energy with which each could hand a free atom of this element 19.7 eV, in one head-on collision. These aren't a real ion's thresholds: it loses energy on its way in and pushes on several atoms at once, but in a compound can hand on more by way of another element's atom.", "ions_eV": {"H": 88.3, "He": 30.8, "B": 20.5, "F": 19.8, "Ar": 24.1, "As": 34.0, "Xe": 50.9}, "electron_keV": 128.0}, "doubts": ["Some of these results are doubtful; see the notes after them."], "structures": {"about": "Lengths are in Å, positions are Cartesian, and atoms are counted from 0.", "primitive_cell": {"symbols": ["Hf", "Hf", "Hf", "Hf", "O", "O", "O", "O", "O", "O", "O", "O"], "cell": [[5.0915, 0.0, -0.0104], [0.0, 5.1587, 0.0], [-0.8572, 0.0, 5.1976]], "positions": [[0.4599, 0.216, 4.1151], [3.7744, 4.9427, 1.0721], [3.3457, 2.7954, 3.6709], [0.8885, 2.3634, 1.5163], [0.2476, 3.8289, 0.1092], [3.9866, 1.3299, 5.078], [4.4152, 1.2495, 2.4792], [-0.181, 3.9092, 2.708], [2.0543, 0.856, 0.8077], [2.1799, 4.3027, 4.3795], [2.6085, 3.4354, 1.7807], [1.6257, 1.7234, 3.4065]]}, "struck_atom_of_the_primitive_cell": 4, "supercell_in_primitive_vectors": [[2, 0, 2], [1, -1, -2], [2, 2, 0]], "struck_atom_of_the_supercell": {"number": 4, "starts_at": [0.249, 3.829, 0.11]}, "supercell_after_the_kick_of_20.6_eV": {"symbols": ["Hf", "Hf", "Hf", "Hf", "O", "O", "O", "O", "O", "O", "O", "O", "Hf", "Hf", "Hf", "Hf", "O", "O", "O", "O", "O", "O", "O", "O", "Hf", "Hf", "Hf", "Hf", "O", "O", "O", "O", "O", "O", "O", "O", "Hf", "Hf", "Hf", "Hf", "O", "O", "O", "O", "O", "O", "O", "O", "Hf", "Hf", "Hf", "Hf", "O", "O", "O", "O", "O", "O", "O", "O", "Hf", "Hf", "Hf", "Hf", "O", "O", "O", "O", "O", "O", "O", "O", "Hf", "Hf", "Hf", "Hf", "O", "O", "O", "O", "O", "O", "O", "O", "Hf", "Hf", "Hf", "Hf", "O", "O", "O", "O", "O", "O", "O", "O", "Hf", "Hf", "Hf", "Hf", "O", "O", "O", "O", "O", "O", "O", "O", "Hf", "Hf", "Hf", "Hf", "O", "O", "O", "O", "O", "O", "O", "O", "Hf", "Hf", "Hf", "Hf", "O", "O", "O", "O", "O", "O", "O", "O", "Hf", "Hf", "Hf", "Hf", "O", "O", "O", "O", "O", "O", "O", "O", "Hf", "Hf", "Hf", "Hf", "O", "O", "O", "O", "O", "O", "O", "O", "Hf", "Hf", "Hf", "Hf", "O", "O", "O", "O", "O", "O", "O", "O", "Hf", "Hf", "Hf", "Hf", "O", "O", "O", "O", "O", "O", "O", "O", "Hf", "Hf", "Hf", "Hf", "O", "O", "O", "O", "O", "O", "O", "O"], "cell": [[8.4685, 0.0, 10.3744], [6.806, -5.1587, -10.4056], [10.183, 10.3175, -0.0208]], "positions": [[0.41, 0.17, 4.15], [3.79, 4.93, 1.06], [3.38, 2.8, 3.66], [0.97, 2.27, 1.68], [-2.6, 1.55, 0.16], [3.98, 1.31, 5.03], [4.44, 1.24, 2.45], [-0.1, 3.95, 2.54], [2.1, 0.8, 0.87], [2.16, 4.26, 4.37], [2.61, 3.43, 1.78], [1.67, 1.65, 3.47], [6.44, 0.22, -1.11], [9.77, 4.97, -4.16], [9.3, 2.82, -1.54], [6.86, 2.39, -3.7], [6.2, 3.86, -5.09], [9.96, 1.34, -0.15], [10.37, 1.23, -2.72], [5.77, 3.93, -2.51], [8.03, 0.87, -4.42], [8.14, 4.33, -0.85], [8.58, 3.46, -3.44], [7.59, 1.74, -1.81], [5.59, 0.19, 4.05], [8.84, 4.97, 1.07], [8.42, 2.79, 3.68], [6.01, 2.35, 1.47], [5.33, 3.82, 0.08], [9.09, 1.34, 5.08], [9.5, 1.26, 2.47], [4.93, 3.9, 2.68], [7.19, 0.87, 0.76], [7.25, 4.28, 4.4], [7.72, 3.45, 1.76], [6.75, 1.7, 3.32], [4.67, 0.25, 9.24], [7.97, 4.92, 6.33], [7.31, 2.6, 8.85], [5.08, 2.31, 6.57], [4.46, 3.83, 5.25], [8.54, 1.85, 10.26], [8.62, 1.22, 7.7], [4.1, 3.88, 7.9], [6.38, 0.96, 5.78], [6.54, 4.27, 9.69], [6.75, 3.46, 7.0], [5.93, 1.37, 8.15], [5.55, 5.37, 4.1], [8.49, 10.19, 1.2], [8.43, 7.9, 3.68], [5.95, 7.51, 1.5], [5.35, 8.97, 0.08], [9.06, 6.48, 5.08], [9.5, 6.39, 2.48], [4.85, 9.01, 2.7], [7.09, 5.96, 0.81], [7.32, 9.45, 4.38], [7.77, 8.39, 1.74], [6.68, 6.88, 3.42], [11.48, 0.19, -1.1], [14.79, 4.94, -4.12], [14.36, 2.78, -1.53], [11.92, 2.37, -3.71], [11.31, 3.82, -5.12], [15.03, 1.2, -0.13], [15.47, 1.26, -2.74], [10.88, 3.91, -2.5], [13.08, 0.86, -4.4], [13.19, 4.29, -0.84], [13.66, 3.39, -3.42], [12.67, 1.67, -1.78], [10.65, 0.23, 4.09], [13.92, 4.95, 1.05], [13.52, 2.82, 3.67], [11.02, 2.42, 1.53], [10.41, 3.87, 0.11], [14.2, 1.36, 5.07], [14.56, 1.29, 2.49], [9.99, 3.91, 2.73], [12.15, 0.85, 0.85], [12.37, 4.34, 4.36], [12.78, 3.44, 1.76], [11.78, 1.79, 3.42], [9.8, 0.25, 9.35], [13.1, 4.96, 6.25], [12.69, 2.79, 8.84], [10.19, 2.36, 6.76], [9.54, 3.84, 5.38], [13.33, 1.31, 10.24], [13.76, 1.28, 7.65], [9.04, 3.87, 8.08], [11.35, 0.86, 6.03], [11.47, 4.27, 9.56], [11.91, 3.46, 6.97], [10.99, 1.7, 8.59], [11.49, 5.42, -1.1], [14.81, 10.14, -4.14], [14.4, 7.95, -1.56], [11.94, 7.51, -3.73], [11.29, 9.0, -5.1], [15.02, 6.46, -0.14], [15.47, 6.41, -2.73], [10.87, 9.07, -2.48], [13.06, 5.93, -4.37], [13.23, 9.46, -0.86], [13.68, 8.57, -3.49], [12.68, 6.89, -1.82], [10.63, 5.39, 4.12], [14.0, 10.07, 1.04], [13.51, 7.94, 3.64], [11.02, 7.6, 1.5], [10.37, 9.15, 0.12], [14.17, 6.49, 5.06], [14.58, 6.4, 2.45], [9.95, 9.07, 2.73], [12.21, 6.04, 0.8], [12.33, 9.43, 4.36], [12.78, 8.58, 1.74], [11.77, 6.91, 3.4], [9.85, 5.44, 9.23], [13.08, 10.08, 6.23], [12.7, 7.98, 8.84], [10.2, 7.54, 6.68], [9.58, 8.99, 5.32], [13.28, 6.48, 10.24], [13.75, 6.43, 7.65], [9.14, 9.06, 7.91], [11.37, 6.02, 6.01], [11.51, 9.45, 9.55], [11.93, 8.59, 6.96], [10.97, 6.9, 8.58], [15.74, 0.22, 4.08], [19.08, 4.94, 1.05], [18.61, 2.8, 3.65], [16.16, 2.36, 1.5], [15.49, 3.77, 0.08], [19.25, 1.32, 5.04], [19.66, 1.22, 2.44], [15.09, 3.91, 2.68], [17.29, 0.8, 0.77], [17.45, 4.3, 4.35], [17.86, 3.42, 1.73], [16.89, 1.71, 3.37], [16.6, 5.37, -1.11], [19.9, 10.1, -4.16], [19.49, 7.95, -1.55], [17.03, 7.52, -3.7], [16.41, 8.99, -5.15], [20.17, 6.45, -0.15], [20.5, 6.43, -2.79], [15.97, 9.08, -2.54], [18.17, 6.0, -4.4], [18.35, 9.48, -0.87], [18.75, 8.6, -3.45], [17.76, 6.89, -1.8], [15.74, 5.39, 4.08], [19.09, 10.08, 1.04], [18.67, 7.93, 3.62], [16.18, 7.5, 1.48], [15.55, 8.96, 0.05], [19.28, 6.48, 5.03], [19.63, 6.43, 2.44], [15.09, 9.04, 2.64], [17.34, 6.0, 0.77], [17.44, 9.4, 4.35], [17.88, 8.6, 1.73], [16.91, 6.87, 3.35], [14.89, 5.39, 9.26], [18.19, 10.11, 6.22], [17.75, 8.04, 8.88], [15.33, 7.54, 6.68], [14.67, 9.0, 5.25], [18.39, 6.57, 10.26], [18.83, 6.43, 7.65], [14.23, 9.09, 7.85], [16.51, 6.07, 5.96], [16.48, 9.44, 9.68], [16.98, 8.7, 7.01], [16.04, 6.91, 8.58], [20.93, 5.39, 3.95], [23.99, 10.2, 1.13], [23.68, 8.0, 3.7], [21.38, 7.43, 1.51], [20.65, 8.97, 0.06], [24.33, 6.49, 5.07], [24.75, 6.43, 2.48], [20.2, 9.09, 2.65], [21.97, 5.5, 1.98], [22.64, 9.64, 4.32], [22.96, 8.66, 1.87], [21.87, 7.19, 3.68]]}}, "notes_on_the_results": {"doubts": ["At 20.6 eV the total energy drifted by +0.7 eV, or 3% of the kick."]}, "run_times": ["r²SCAN relaxation of the crystal's own cell in VASP (12 atoms): 1,256 s on 16 vCPUs (AMD EPYC).", "r²SCAN relaxation in VASP (192 atoms): 913 s on 32 vCPUs (AMD EPYC).", "a leg of a r²SCAN trajectory in VASP, 7 runs (192 atoms): 1,205 to 7,276 s each on 32 vCPUs (AMD EPYC).", "r²SCAN relaxation after a trajectory, in VASP (192 atoms): 708 s on 32 vCPUs (AMD EPYC).", "single points in VASP (r²SCAN, PBEsol, RPBE), 3 runs (192 atoms): 243 to 604 s each on 32 vCPUs (AMD EPYC, Intel Xeon).", "single point in VASP (r²SCAN), 7 runs (192 atoms): 392 to 1,182 s each on 32 vCPUs (AMD EPYC, Intel Xeon).", "single points in VASP (r²SCAN, HSE06), 3 runs (192 atoms): 2,150 to 2,518 s each on 32 vCPUs (AMD EPYC).", "r²SCAN single point in VASP, with Bader's charges by critic2 (192 atoms): 284 s on 32 vCPUs (AMD EPYC)."]}